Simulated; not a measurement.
{"material": "amorphous Si₆₆Al₃₄ oxide", "family": "silicate glasses and oxynitrides", "design": {"base": "Si", "second": "Al", "second_percent": 34, "third": null, "third_percent": 0, "fourth": null, "fourth_percent": 0, "nitrogen": 0}, "nominal_atomic_percent": {"Al": 12.01, "O": 64.66, "Si": 23.32}, "method": "One cell of this glass, which learned potentials quenched from the melt and DFT then relaxed. One cell's values scatter about the glass's. Springs kept the hot anions from pairing. So fast a quench leaves more disorder than a real glass has, and the composition may really crystallise or unmix. VASP then calculated the cells in r²SCAN+rVV10 at one k-point, without spin. A learned potential proposes how the ions follow a strain or a field, and directions in which it slides are pinned. That can leave one cell's modulus a fifth too high. The moduli are Voigt's averages, an upper bound. Neighbours are counted within 1.32 times the cation's usual distance to its three nearest anions, and their means are over the cations. The mean bond length averages each kind of bond's median. The formation energy is from the elements' crystals and molecules, with no correction. The electrons' responses are plain r²SCAN's. The spectrum is of independent electrons on a finer mesh, with the empty bands raised by HSE06's shift. Tauc's line is fitted where α is 30,000 to 200,000 per cm, and no gap is given where it ends well below the cells' lowest transitions. The index is at 633 nm, from ε∞ in a finite field, with that spectrum's dispersion.", "check_against_measurements": {"summary": "Against measurements on dense films and bulk glasses of oxides and oxynitrides, this method's mean error, and its root-mean-square error in a change, were: density 1% low and 5% (45 cases); Young's modulus 18% low and 21% (29 cases); index 1% high and 3% (34 cases); dielectric constant κ 3% low and 37% (76 cases); Tauc gap 13% low and 23% (31 cases, and 1 with no value). Over amorphous materials of all sorts, they were 1% high and 2% for 50 bond lengths, and 1% high and 13% for 53 coordination numbers. No formation energy or thermal conductivity was compared.", "properties": {"density": {"bar": "met", "least_change_taken_as_resolved": "12%"}, "Young's modulus": {"bar": "missed, with an error in a change of 21% (23% among films), against a bar of 11% and 64% for predicting no change", "least_change_taken_as_resolved": "26%"}, "refractive index": {"bar": "missed, with an error in a change of 4.1% among films, against a bar of 3.5% and 19% for predicting no change", "least_change_taken_as_resolved": "7%"}, "dielectric constant κ": {"bar": "missed, with an error in a change of 37% (45% among films), against a bar of 15% and 90% for predicting no change", "least_change_taken_as_resolved": "45%"}, "Tauc gap": {"bar": "missed, with an error in a change of 23%, against a bar of 9% and 39% for predicting no change", "least_change_taken_as_resolved": "26%"}, "mean bond length": {"bar": "missed, with an error in a change of 2.7% among films, against a bar of 2% and 22% for predicting no change", "least_change_taken_as_resolved": "4%"}, "mean coordination number": {"bar": "missed, with an error in a change of 13% (15% among films), against a bar of 10% and 69% for predicting no change", "least_change_taken_as_resolved": "17%"}}}, "atoms_in_the_cell": {"Al": 12, "O": 64, "Si": 23}, "density_g_per_cm3": 2.459, "youngs_modulus_gpa": 81.575, "mean_coordination": 3.943, "mean_bond_length_angstrom": 1.661, "formation_energy_ev_per_atom": -2.962, "static_dielectric_constant": 4.955, "refractive_index": 1.53, "tauc_gap_ev": 6.322, "bulk_modulus_gpa": 54.181, "shear_modulus_gpa": 32.654, "electronic_dielectric_constant": 2.313, "hse06_gap_between_levels_at_gamma_ev": 5.262, "failures": [], "structure_from_the_learned_potential": {"cubic_cell_side_angstrom": 11.061, "positions_angstrom": {"Al": [[7.511, 6.108, 10.99], [5.9, 2.252, 7.841], [2.8, 2.6, 6.992], [1.184, 10.324, 9.751], [9.831, 3.814, 6.759], [8.564, 0.863, 7.014], [10.578, 5.422, 8.789], [3.775, 1.705, 3.077], [8.96, 7.834, 4.816], [3.564, 8.679, 10.765], [8.116, 0.3, 1.699], [1.19, 7.807, 4.664]], "O": [[8.174, 4.534, 10.664], [10.995, 4.577, 10.191], [2.817, 8.294, 4.913], [9.543, 0.061, 2.747], [1.072, 6.998, 0.461], [1.893, 3.504, 5.804], [3.73, 1.65, 10.61], [9.059, 4.747, 8.127], [8.74, 0.145, 0.119], [9.735, 4.694, 5.329], [3.429, 3.213, 2.306], [10.718, 8.556, 5.349], [1.807, 10.758, 0.234], [10.85, 7.105, 9.133], [4.509, 3.25, 7.021], [1.084, 7.512, 2.994], [4.454, 10.077, 10.385], [0.382, 4.802, 7.37], [9.616, 2.172, 6.711], [7.104, 6.779, 1.418], [7.914, 6.944, 5.918], [7.148, 6.236, 9.295], [0.634, 1.738, 2.974], [1.386, 2.674, 0.03], [5.055, 0.94, 8.546], [1.962, 8.642, 9.762], [2.928, 5.92, 1.972], [6.815, 10.226, 2.103], [5.84, 5.333, 6.351], [5.267, 7.731, 5.974], [10.637, 10.656, 9.404], [2.851, 8.7, 1.411], [1.089, 9.964, 7.002], [9.357, 10.41, 6.582], [6.757, 3.528, 8.576], [3.483, 4.371, 10.941], [3.838, 9.793, 6.655], [9.372, 2.745, 3.585], [8.235, 0.704, 8.692], [10.237, 3.126, 1.22], [4.732, 1.605, 4.485], [0.973, 10.192, 2.668], [2.168, 6.074, 9.322], [5.128, 9.531, 4.17], [4.156, 7.042, 10.674], [2.618, 1.026, 6.415], [5.33, 4.959, 1.789], [4.609, 5.27, 8.721], [7.037, 0.23, 4.446], [2.625, 10.992, 8.771], [6.921, 2.943, 4.383], [7.43, 1.916, 1.986], [0.252, 4.462, 3.184], [7.765, 4.569, 2.603], [6.191, 6.31, 3.936], [10.127, 2.08, 9.874], [2.506, 3.037, 8.694], [6.774, 1.501, 6.515], [3.085, 5.558, 6.691], [0.169, 0.066, 4.881], [0.944, 6.038, 5.164], [3.333, 0.245, 2.338], [9.786, 6.718, 3.748], [7.789, 8.851, 4.123]], "Si": [[2.234, 10.347, 1.708], [10.708, 3.01, 2.743], [3.645, 5.76, 9.874], [3.791, 4.602, 1.631], [6.292, 1.56, 4.915], [1.981, 7.226, 1.769], [1.608, 4.989, 6.281], [7.862, 3.005, 3.053], [7.705, 4.681, 9.099], [4.076, 0.373, 9.64], [9.384, 0.589, 9.813], [11.005, 0.255, 3.289], [2.563, 10.672, 7.087], [10.875, 3.122, 10.818], [6.68, 9.896, 3.658], [1.154, 7.207, 9.93], [10.579, 5.447, 4.242], [4.532, 4.909, 7.142], [6.399, 6.645, 5.536], [2.719, 2.858, 10.26], [10.8, 10.095, 6.028], [4.264, 8.844, 5.369], [6.62, 5.693, 2.521]]}}, "structure_relaxed_by_dft": {"cubic_cell_side_angstrom": 11.041, "positions_angstrom": {"Al": [[7.508, 6.128, 10.949], [5.89, 2.249, 7.825], [2.805, 2.592, 6.97], [1.195, 10.305, 9.737], [9.825, 3.791, 6.75], [8.53, 0.854, 7.003], [10.568, 5.41, 8.759], [3.741, 1.698, 3.097], [8.946, 7.828, 4.804], [3.571, 8.657, 10.754], [8.1, 0.314, 1.698], [1.185, 7.79, 4.66]], "O": [[8.171, 4.544, 10.658], [10.985, 4.583, 10.172], [2.806, 8.281, 4.907], [9.513, 0.073, 2.755], [1.044, 7.005, 0.448], [1.91, 3.493, 5.764], [3.737, 1.647, 10.605], [9.054, 4.718, 8.115], [8.757, 0.144, 0.133], [9.71, 4.681, 5.328], [3.417, 3.207, 2.321], [10.689, 8.532, 5.342], [1.801, 10.744, 0.242], [10.845, 7.096, 9.071], [4.509, 3.235, 7.0], [1.062, 7.493, 2.995], [4.46, 10.056, 10.374], [0.391, 4.765, 7.35], [9.599, 2.149, 6.695], [7.083, 6.788, 1.4], [7.909, 6.951, 5.918], [7.129, 6.219, 9.257], [0.634, 1.732, 2.979], [1.39, 2.673, 0.032], [5.036, 0.939, 8.514], [1.975, 8.63, 9.742], [2.896, 5.904, 1.955], [6.788, 10.232, 2.089], [5.845, 5.311, 6.328], [5.259, 7.713, 5.978], [10.631, 10.645, 9.376], [2.834, 8.681, 1.413], [1.083, 9.933, 7.001], [9.317, 10.379, 6.569], [6.749, 3.51, 8.573], [3.487, 4.357, 10.921], [3.834, 9.776, 6.65], [9.347, 2.746, 3.58], [8.216, 0.702, 8.684], [10.224, 3.125, 1.221], [4.705, 1.598, 4.502], [0.956, 10.164, 2.669], [2.173, 6.058, 9.305], [5.117, 9.506, 4.159], [4.165, 7.024, 10.663], [2.591, 1.02, 6.398], [5.314, 4.959, 1.793], [4.609, 5.243, 8.704], [7.019, 0.233, 4.437], [2.627, 10.973, 8.762], [6.89, 2.943, 4.362], [7.41, 1.926, 1.968], [0.26, 4.452, 3.194], [7.754, 4.577, 2.596], [6.183, 6.318, 3.926], [10.111, 2.085, 9.851], [2.512, 3.028, 8.671], [6.771, 1.503, 6.502], [3.09, 5.55, 6.665], [0.163, 0.057, 4.883], [0.929, 6.03, 5.163], [3.328, 0.231, 2.357], [9.748, 6.702, 3.734], [7.779, 8.84, 4.1]], "Si": [[2.223, 10.323, 1.715], [10.689, 3.006, 2.744], [3.653, 5.745, 9.856], [3.777, 4.593, 1.633], [6.273, 1.561, 4.911], [1.952, 7.214, 1.763], [1.614, 4.972, 6.257], [7.841, 3.015, 3.04], [7.701, 4.664, 9.086], [4.08, 0.372, 9.63], [9.379, 0.591, 9.794], [10.978, 0.252, 3.293], [2.556, 10.651, 7.081], [10.861, 3.126, 10.798], [6.662, 9.88, 3.641], [1.156, 7.199, 9.894], [10.549, 5.439, 4.24], [4.536, 4.896, 7.122], [6.395, 6.635, 5.529], [2.724, 2.851, 10.24], [10.769, 10.067, 6.031], [4.258, 8.823, 5.364], [6.608, 5.702, 2.507]]}}, "run_times": ["melt and quench on the learned potential PET-MAD-S 1.6, 6 runs (99 to 102 atoms): 3,842 to 4,333 s each on 4 vCPUs (AMD EPYC, Intel Xeon).", "r²SCAN+rVV10 relaxation in VASP, 6 runs (99 to 102 atoms): 175 to 383 s each on 16 vCPUs (AMD EPYC, Intel Xeon).", "r²SCAN response to a field in VASP, 4 runs (99 to 102 atoms): 692 to 1,531 s each on 16 vCPUs (AMD EPYC, Intel Xeon).", "r²SCAN+rVV10 force constants in VASP, 4 runs (99 to 102 atoms): 385 to 464 s each on 16 vCPUs (AMD EPYC, Intel Xeon).", "r²SCAN+rVV10 elastic constants in VASP, 6 runs (99 to 102 atoms): 600 to 1,109 s each on 16 vCPUs (AMD EPYC, Intel Xeon).", "HSE06 levels in VASP, 4 runs (99 to 102 atoms): 95 to 164 s each on 16 vCPUs (AMD EPYC, Intel Xeon).", "r²SCAN optical spectrum in VASP, 4 runs (99 to 102 atoms): 328 to 402 s each on 16 vCPUs (AMD EPYC, Intel Xeon).", "r²SCAN response to a field in VASP (again, by damped steps, as the Born charges had missed their sum rule), 2 runs (99 to 102 atoms): 1,189 to 1,891 s each on 16 vCPUs (AMD EPYC, Intel Xeon)."]}